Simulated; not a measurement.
{"reaction": "WHF4 → WF3 + HF", "what": "Reductive elimination of H–F from tetrafluorohydridotungsten, in the gas", "about": "Each species is calculated as one uncharged molecule in vacuum, in its lowest form found, whatever its form in a real solid, liquid or vapour. Molecules are chosen to fill series, and some have never been made.", "series": ["Reductive elimination of H–F from MHF4, in the gas", "Reductive elimination of H–X from WHX4, in the gas"], "method": {"program": "The DFT code, in Gaussian basis sets, with all electrons and scalar relativity (X2C).", "structures": "Shapes, conformers and spins were searched with the learned potential OrbMol-v2. The lowest few of each spin were then relaxed in PBE0-D3(BJ), which also gave the harmonic vibrations. That used x2c-TZVPPall on C and H, and the energies' basis on other atoms.", "energies": "Single points on those structures, each with a search for lower electronic states, in x2c-TZVPPall (quadruple zeta from K on) with added diffuse functions, and with no counterpoise correction. Open shells are unrestricted, and so is a singlet where that lowers it. Each species has the spin that is lowest in ωB97M-V, which is the main method. ωB97M(2) is a double hybrid. Its second-order term can fail badly for a partly filled d shell, above all in the first row.", "CCSD(T)": "On restricted Hartree–Fock orbitals, in x2c-TZVPPall, plus MP2's change on going to x2c-QZVPPall with added diffuse functions. Hf to Hg instead have cc-pwCVTZ-PP and cc-pwCVQZ-PP, with core potentials. The valence is correlated, with any shells just under it, and the rest is frozen. It isn't extrapolated to a complete basis.", "thermal_terms": "An ideal gas at 1 bar, of rigid rotors with PBE0-D3(BJ)'s unscaled harmonic vibrations. The entropy of modes under about 100 cm⁻¹ is damped by Grimme's formula. Only one conformer counts, so entropies and free energies of floppy molecules are rough. All the methods share these terms, and the spin–orbit shift.", "charges_and_bond_orders": "Intrinsic charges and spin populations come from the DFT code's own form of intrinsic atomic orbitals, and bond orders are Wiberg–Mayer indices in similar orbitals.", "spin_orbit_coupling": "Its shift is that of self-consistent two-component PBE0, in a triple-zeta basis with spin–orbit core potentials on heavy atoms. A light degenerate radical has its first-order lowering instead, and a free F, Cl or Br atom has its hydride's shift plus that lowering (an atom's from the DFT code's built-in PBE atom)."}, "check_against_measurements": "This reaction counts as unchecked, as the check had too few cases like it. On 16 measured enthalpies of reductive elimination (of H2, CH4, SiH4 or a halogen, mostly from groups 13 and 14), ωB97M-V is off by a mean of 11 kJ/mol (3.7%), and passes the marks that were set beforehand.", "check_of_the_search": "Of 139 random reactions that were searched again, with 2.5 times the effort and other random starts, 0 of 263 species and 2 of 32 saddles came out over 4 kJ/mol lower. The largest fall in a barrier was 41 kJ/mol (13%). The reaction enthalpies moved by a mean of 0.1 kJ/mol (0.04%). That leaves out 1 whose repeat hadn't ended.", "products_less_reactants": {"enthalpy_at_298_K_kJ_per_mol": {"ωB97M-V": 188.8, "PBE0-D3(BJ)": 180.5, "r²SCAN-D4": 214.4, "ωB97M(2)": 194.7, "CCSD(T)": 184.3}, "agreement": "The 5 values agree on its sign. They span 34 kJ/mol, or 18% of ωB97M-V's.", "its_parts_kJ_per_mol": {"ωB97M-V electronic energy": 187.0, "spin–orbit shift": -0.9, "PBE0-D3(BJ) zero-point energy": -2.0, "heating to 298 K": 4.7}, "PBE0-D3(BJ)_entropy_at_298_K_J_per_mol_K": 144, "ωB97M-V_Gibbs_energy_at_1_bar_kJ_per_mol": {"298 K": 146, "500 K": 117, "700 K": 88}, "D3(BJ)_dispersion's_part_of_PBE0's_value_kJ_per_mol": 3.6}, "barrier": {"path": "One step, in the reactant's spin, in which a hydrogen moves from the centre to the ligand, which leaves. No other mechanism was searched, and one may be faster. No saddle in the product's spin was searched, nor the crossing to it, so the real rate may be higher or lower by powers of ten.", "search": "It's the lowest found in 16 tries with the learned potential OrbMol-v2, refined in PBE0-D3(BJ). It was followed downhill to both sides in PBE0-D3(BJ) too.", "check_against_measurements": "This reaction counts as unchecked, as the check had too few cases like it. A check on 9 measured activation energies (of β-hydride elimination from alkyls of B, Al and Ga, and of the decay of SiH4, Si2H6 and GeH4) missed its marks, as only 5 gave a saddle in PBE0. With ωB97M-V added for such saddles, 9 of the same cases give one, and ωB97M-V is off by a mean of 10 kJ/mol (6.3%), and most on Si2H6, whose saddle lies under its products. Its changes between like molecules are 83% off, and too few are clear for a verdict.", "notes": ["The saddle is a doublet, and leads to products of that spin or to their complex. Reaching the quartet product needs a change of spin, and a saddle in that spin may lie lower."], "from_the_separate_reactants_to_the_saddle_without_tunnelling": {"enthalpy_at_298_K_kJ_per_mol": {"ωB97M-V": 192.1, "PBE0-D3(BJ)": 192.8, "r²SCAN-D4": 195.0, "ωB97M(2)": 193.5, "CCSD(T)": 190.3}, "agreement": "The 5 values agree on its sign. They span 5 kJ/mol, or 2% of ωB97M-V's.", "its_parts_kJ_per_mol": {"ωB97M-V electronic energy": 197.7, "spin–orbit shift": -0.2, "PBE0-D3(BJ) zero-point energy": -5.1, "heating to 298 K": -0.2}, "PBE0-D3(BJ)_entropy_at_298_K_J_per_mol_K": 6, "ωB97M-V_Gibbs_energy_at_1_bar_kJ_per_mol": {"298 K": 190, "500 K": 189, "700 K": 189}, "D3(BJ)_dispersion's_part_of_PBE0's_value_kJ_per_mol": 0.2}, "saddle_in_PBE0-D3(BJ)": {"imaginary_wavenumber_cm⁻¹": 905, "breaking": [{"bond": "W–H", "length_Å": 1.879, "order": 0.46}, {"bond": "W–F", "length_Å": 2.131, "order": 0.43}], "forming": [{"bond": "F–H", "length_Å": 1.113, "order": 0.41}], "moving_hydrogen's_intrinsic_charge_e": 0.3, "centre's_intrinsic_charge_e": 1.47, "atoms_Å": "W 0.000 0.000 0.000; H -1.255 -1.322 -0.456; F -1.132 -1.710 0.580; F 1.342 -1.202 -0.235; F 0.842 1.448 -0.777; F -1.306 0.918 0.868"}}, "rates": {"method": "Transition-state theory for this one path, with no tunnelling or recrossing. It's capped where the step or its reverse would outrun the collisions of hard spheres 5 Å across. No saddle in the product's spin was searched, nor the crossing to it, so the real rate may be higher or lower by powers of ten. It's the forward rate alone, in the high-pressure limit, so a small molecule at a reactor's pressure can be far slower, and a surface far faster. The rates aren't checked against measurements, and an error of 10 kJ/mol changes one 8-fold at 300 °C. The methods share their entropies, whose error can be tenfold too, and isn't in the spread.", "200 °C": {"log10_of_the_rate_per_s": {"ωB97M-V": -7.9, "PBE0-D3(BJ)": -8.0, "r²SCAN-D4": -8.2, "ωB97M(2)": -8.1, "CCSD(T)": -7.7}, "spread_across_methods_in_powers_of_ten": 0.5, "in_ωB97M-V": {"set_by": "the saddle", "ΔH_kJ_per_mol": 191, "log10_of_the_prefactor_of_exp(−ΔH/RT)_per_s": 13.2}}, "300 °C": {"log10_of_the_rate_per_s": {"ωB97M-V": -4.2, "PBE0-D3(BJ)": -4.2, "r²SCAN-D4": -4.4, "ωB97M(2)": -4.3, "CCSD(T)": -4.0}, "spread_across_methods_in_powers_of_ten": 0.4, "in_ωB97M-V": {"set_by": "the saddle", "ΔH_kJ_per_mol": 191, "log10_of_the_prefactor_of_exp(−ΔH/RT)_per_s": 13.2}}, "400 °C": {"log10_of_the_rate_per_s": {"ωB97M-V": -1.5, "PBE0-D3(BJ)": -1.6, "r²SCAN-D4": -1.7, "ωB97M(2)": -1.6, "CCSD(T)": -1.4}, "spread_across_methods_in_powers_of_ten": 0.4, "in_ωB97M-V": {"set_by": "the saddle", "ΔH_kJ_per_mol": 190, "log10_of_the_prefactor_of_exp(−ΔH/RT)_per_s": 13.2}}}, "species": [{"species": "WHF4", "name": "tetrafluorohydridotungsten", "formula": "HF4W", "spin": "doublet", "⟨S²⟩_in_ωB97M-V": 0.753, "starts_relaxed": {"by the learned potential": 16, "by DFT, until clearly higher": 5}, "in_PBE0-D3(BJ)": {"bonds_to_the_centre": [{"ligand": "H", "count": 1, "distances_Å": {"W–H": 1.671}, "bond_order": 0.9, "relaxed_force_constant_N_per_m": 267, "ligand's_intrinsic_charge_e": -0.12}, {"ligand": "F", "count": 2, "distances_Å": {"W–F": 1.886}, "bond_order": 0.74, "relaxed_force_constant_N_per_m": 442, "ligand's_intrinsic_charge_e": -0.5}, {"ligand": "F", "count": 2, "distances_Å": {"W–F": 1.81}, "bond_order": 0.9, "relaxed_force_constant_N_per_m": 534, "ligand's_intrinsic_charge_e": -0.4}], "angles_degrees": {"F–W–F": [90, 142, 179], "F–W–H": [90, 109]}, "centre's_charge_e": {"intrinsic": 1.93, "Bader": 2.77}, "centre's_intrinsic_spin_population": 0.89, "dipole_moment_D": 0.23, "highest_filled_level_eV": -7.0, "orbital_gap_eV": 3.36, "zero_point_energy_kJ_per_mol": 42.1, "entropy_at_298_K_J_per_mol_K": 348, "strongest_harmonic_infrared_bands_[cm⁻¹,km/mol]": [[146, 24], [491, 23], [654, 300], [761, 211], [2133, 31]], "atoms_Å": "W 0.000 0.000 0.000; H -0.901 -0.476 -1.324; F -0.692 -1.437 1.007; F 1.613 -0.821 -0.054; F 0.709 1.446 -0.982; F -0.972 1.159 0.996"}}, {"species": "WF3", "name": "tungsten trifluoride", "formula": "F3W", "spin": "quartet", "⟨S²⟩_in_ωB97M-V": 3.755, "spins_tried": ["doublet", "quartet"], "electronic_energies_of_other_low_spins_over_this_one_kJ_per_mol": {"broken-symmetry doublet (a mixture of spins, with ⟨S²⟩ = 0.93 in ωB97M-V)": {"ωB97M-V": 16.1, "PBE0-D3(BJ)": 32.2, "r²SCAN-D4": 18.5, "ωB97M(2)": 17.0}}, "starts_relaxed": {"by the learned potential": 34, "by DFT, until clearly higher": 10}, "in_PBE0-D3(BJ)": {"bonds_to_the_centre": [{"ligand": "F", "count": 3, "distances_Å": {"W–F": 1.859}, "bond_order": 0.81, "relaxed_force_constant_N_per_m": 470, "ligand's_intrinsic_charge_e": -0.5}], "angles_degrees": {"F–W–F": [120]}, "centre's_charge_e": {"intrinsic": 1.49, "Bader": 2.0}, "centre's_intrinsic_spin_population": 2.86, "dipole_moment_D": 0.0, "highest_filled_level_eV": -6.55, "orbital_gap_eV": 3.79, "zero_point_energy_kJ_per_mol": 15.3, "entropy_at_298_K_J_per_mol_K": 318, "strongest_harmonic_infrared_bands_[cm⁻¹,km/mol]": [[150, 6], [162, 7], [692, 321]], "atoms_Å": "W 0.000 0.000 0.000; F 0.896 -1.088 -1.212; F 0.012 1.845 -0.222; F -0.908 -0.758 1.434"}}, {"species": "HF", "name": "hydrogen fluoride", "formula": "HF", "smiles": "F", "spin": "singlet"}], "run_times": ["search over shapes, conformers and spins, with the learned potential OrbMol-v2, 3 runs (2 to 6 atoms): 10 to 23 s each on 4 vCPUs (AMD EPYC).", "PBE0-D3(BJ) relaxations and vibrations, in the DFT code, 3 runs (2 to 6 atoms): 4 to 1,281 s each on 4 vCPUs (AMD EPYC).", "single points in four functionals, with PBE0's charges and bond orders, in the DFT code, 5 runs (2 to 6 atoms): 9 to 145 s each on 4 vCPUs (AMD EPYC).", "PBE0 single points without and with spin–orbit coupling, in the DFT code, 4 runs (2 to 6 atoms): 3 to 36 s each on 4 vCPUs (AMD EPYC).", "CCSD(T) in a triple-zeta basis, and MP2 in a quadruple-zeta one, in the DFT code, 3 runs (4 to 6 atoms): 89 to 296 s each on 8 vCPUs (AMD EPYC).", "CCSD(T) in a triple-zeta basis, and MP2 in a quadruple-zeta one, in the DFT code (2 atoms): 3 s on 4 vCPUs (AMD EPYC).", "search for the saddle point, with the learned potential OrbMol-v2 (6 atoms): 37 s on 4 vCPUs (AMD EPYC).", "PBE0-D3(BJ) saddle search and vibrations, in the DFT code (6 atoms): 692 s on 4 vCPUs (AMD EPYC)."]}